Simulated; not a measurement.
{"formula": "K3Hg3(SO3)2Br5", "space_group": "Pnma", "property": "Bader charges", "method": {"name": "r²SCAN, with Bader's analysis of the density", "program": "our DFT code", "known_error": "In our tests on over 100 crystals, our DFT code's and VASP's mean charges of an element differed by 0.01 e in the median, and by about 0.3 e at most, in perchlorates, where our DFT code's match a calculation with all the electrons."}, "notes": ["Sites are numbered by element in the order of the structure's list, and are given only where an element's atoms differ by 0.05 e or more.", "A Bader charge is not an oxidation state: in a salt it's usually smaller, and in an alloy it also counts how the atoms share the space.", "Our own script averages the atoms' charges, and gives any maximum of the density on a bond between two like atoms of a non-metal or metalloid to those atoms.", "The values leave out spin–orbit coupling.", "The remaining notes are on the crystal's structure and ground state.", "The gap in r²SCAN is typically 20 to 30% too narrow, by our tests."], "structure": {"cell": {"a": 22.537, "b": 6.207, "c": 12.688}, "sites": [["K", "4c", 0.0051, 0.25, 0.1276], ["K", "4c", 0.3823, 0.25, 0.133], ["K", "4c", 0.49, 0.25, 0.8659], ["Hg", "4c", 0.1813, 0.25, 0.3588], ["Hg", "4c", 0.1897, 0.25, 0.8815], ["Hg", "4c", 0.3101, 0.25, 0.6232], ["S", "4c", 0.0793, 0.25, 0.4231], ["S", "4c", 0.0849, 0.25, 0.8404], ["Br", "4c", 0.1849, 0.25, 0.1288], ["Br", "4c", 0.1995, 0.25, 0.6252], ["Br", "4c", 0.2975, 0.25, 0.3651], ["Br", "4c", 0.3042, 0.25, 0.8899], ["Br", "4c", 0.4202, 0.25, 0.6229], ["O", "4c", 0.0377, 0.25, 0.3331], ["O", "4c", 0.0528, 0.25, 0.9407], ["O", "8d", 0.0718, 0.0535, 0.4878], ["O", "8d", 0.0722, 0.054, 0.7778]], "relaxed_in": "r²SCAN", "starting_structure": "a calculated one from the Materials Project"}, "values": {"mean_charges_e": {"K": 0.9, "Hg": 0.64, "S": 3.08, "Br": -0.47, "O": -1.41}, "charges_of_unlike_sites_e": {"Hg1": 0.61, "Hg2": 0.6, "Hg3": 0.71, "Br1": -0.56, "Br2": -0.42, "Br3": -0.46, "Br4": -0.46, "Br5": -0.44}, "mean_basin_volumes_Å3": {"K": 21.3, "Hg": 24.2, "S": 7.2, "Br": 36.2, "O": 18.5}}, "ground_state": {"method": "r²SCAN", "program": "our DFT code", "energy_above_hull_meV_per_atom": 59, "magnetic_order": "none"}, "run_times": {"this_property": ["Our DFT code, r²SCAN single point with Bader charges (76 atoms, 30 k-points): 94 s on 16 vCPUs (Intel Xeon)."]}}